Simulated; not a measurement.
{"formula": "Sc2MgAu3", "space_group": "P4/mmm", "property": "electric field gradients and quadrupole couplings", "method": {"name": "r²SCAN", "program": "dft", "known_error": "These runs use's own PAW data, which differ from the ground state's."}, "notes": ["The gradients are for atoms at rest. Vzz is the tensor's principal value of largest size. A coupling is the size of eQVzz/h, for the isotope's tabulated quadrupole moment Q (Stone, IAEA, INDC(NDS)-0833, 2021). A site's number counts its element's sites in the structure's order.", "Spin–orbit coupling is left out, which can move the gradients at and beside Au. In our tests it moved some heavy elements' by next to nothing, and Bi's in Bi₂Se₃ by over half."], "caution": "Some of these results are doubtful; see the notes after them.", "structure": {"cell": {"a": 3.344, "c": 10.108}, "sites": [["Sc", "2g", 0, 0, 0.3286], ["Mg", "1a", 0, 0, 0], ["Au", "1d", 0.5, 0.5, 0.5], ["Au", "2h", 0.5, 0.5, 0.1667]], "relaxed_in": "r²SCAN", "starting_structure": "a calculated one from the Alexandria database"}, "values": {"sites": {"Sc": {"Vzz_1e21_V_per_m2": null}, "Mg": {"Vzz_1e21_V_per_m2": -0.26, "asymmetry": 0.0, "isotope": "25Mg", "quadrupole_coupling_size_MHz": 1.25, "highest_NQR_line_MHz": 0.376}, "Au1": {"Vzz_1e21_V_per_m2": 2.58, "asymmetry": 0.0, "Vzz_axis": "along c", "isotope": "197Au", "quadrupole_coupling_size_MHz": 34.1, "highest_NQR_line_MHz": 17.0}, "Au2": {"Vzz_1e21_V_per_m2": -1.78, "asymmetry": 0.0, "Vzz_axis": "along c", "isotope": "197Au", "quadrupole_coupling_size_MHz": 23.6, "highest_NQR_line_MHz": 11.8}}}, "ground_state": {"method": "r²SCAN", "program": "dft", "energy_above_hull_meV_per_atom": 24, "magnetic_order": "none"}, "notes_on_the_results": {"notes": ["In 10²¹ V/m², Vzz comes out as −0.22 (asymmetry 0.00) at Sc. That isn't given as a value, since it changes much with the k-points.", "At Au1, a coarser mesh of k-points changes the gradient by 15%.", "At Au2, a coarser mesh of k-points changes the gradient by 12%.", "By Löwdin's projections in the DFT code, Au1's d orbitals hold 9.61 electrons, and dxy + dx²−y² − (dxz + dyz)/2 − dz² is 0.00, with z along the axis of Vzz; Au2's d orbitals hold 9.69 electrons, and dxy + dx²−y² − (dxz + dyz)/2 − dz² is 0.00, with z along the axis of Vzz. These counts move charge from anions to cations, so they compare only between sites with like neighbours, and to about 0.03 electron. A positive imbalance makes Vzz more positive, but uneven p orbitals, which aren't counted, often outweigh it.", "The gradient at Au1 and Au2 is less sure than the known error says. Those of linear gold(I) were 11 to 38% too small, and those of square-planar gold(III) up to 1.9 mm/s off, most of all where the measured one is near zero.", "At Mg, a coarser mesh of k-points may change the gradient by up to a quarter, or by 0.04 × 10²¹ V/m² where it is small.", "The remaining notes are on the crystal's structure and ground state.", "Another structure of this formula, one from Alexandria in space group P-3m1, lies 22 meV per atom below the crystal."]}, "run_times": {"this_property": ["r²SCAN single point with electric field gradients (6 atoms, 3,468 k-points): 38 s on 4 vCPUs (Intel Xeon).", "r²SCAN single point with electric field gradients on a coarser k-mesh as a check (6 atoms, 1,600 k-points): 12 s on 4 vCPUs (Intel Xeon).", "r²SCAN single point (6 atoms, 768 k-points): 12 s on 4 vCPUs (AMD EPYC).", "Together these used 4.1 vCPU-minutes."]}}